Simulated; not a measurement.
{"film": "Mo", "face": "Mo(321)", "precursor": "MoCl4", "co_reactants": ["O2"], "about": "A calculated cycle of thermal atomic layer deposition (ALD), in growth on one face of the film itself, so it says nothing of nucleation on another material. Its values are calculated, and use a measurement only where they say so. The precursor and the process may never have been tried, and volatility wasn't calculated. * marks an adsorbed species, (g) a gas and (s) a solid. Formulas show which atoms are joined, and no multiple bonds.", "caveat": "In rev-vdW-DF2's tests of this slab with Cl, CO and an adatom, a finer k-mesh than the energies' moved an energy of adsorption by up to 0.02 eV (0.9%), a wider cell (where the site was the same) by 0.010 eV (0.5%), and more held layers by 0.007 eV (0.4%), where the percentages are of those energies' mean size.", "series": ["Thermal ALD on Mo(321) with O2, in which the metal's precursor changes", "Thermal ALD on Mo(321) from MoCl4, in which the co-reactant changes", "Thermal ALD from MoCl4 and O2, in which the film or its face changes"], "conditions": "MoCl4 at 10 Pa for 2 s, then O2 at 100 Pa for 10 s, each followed by 5 s in vacuum. Single MoCl4 units are in equilibrium with larger molecules, which are taken to land as such units with no barrier.", "method": {"slab": "The slab was cut from the crystal at rev-vdW-DF2's lattice (a = 3.149 Å), and is 8.2 Å thick, with its lowest 45% of atoms held. It has narrow (110) terraces, between close-packed steps.", "dft": "Plane-wave PAW DFT in our DFT code. Each adsorbed fragment and each step was calculated alone on a slab about 11 to 14 Å wide. Learned potentials proposed poses and paths, and rev-vdW-DF2 gave the structures and the adsorbates' harmonic vibrations. r²SCAN+rVV10, optB88-vdW and RPBE are single points on those. optB88-vdW is close kin to rev-vdW-DF2, so their agreement shows little. RPBE has no dispersion, and can leave a molecule unbound on those structures, which acts as a false barrier to its landing, so its kinetics means little for bulky precursors.", "network": "The steps were listed by rule: the loss of each ligand, the scissions of small fragments, chosen transfers of H and of ligands, and the ways to volatile products. A step outside that list may be faster. A metal complex or silane that any of our cycles doses is taken only in the pose in which it lands, even where a step makes it on the face. Some have a form that is lower by 0.2 to about 2 eV, so such a step can be far too slow.", "rates": "Harmonic transition-state theory, on the adsorbates' own modes less a saddle's lowest, with those under 50 cm⁻¹ raised to that, and ideal gases with their full entropy. There's no tunnelling, and equivalent paths count once. Diffusion and a molecule's landing in its adsorbed state are assumed to have no barrier. An atom joins or leaves a solid, with no barrier, as a bare adatom. On a flat face a lone one usually lies well above the solid, so the last ligand may leave more easily at a real step or island. A metal atom can also do so with one of the face's O, as at a kink, and in a further run with one halogen. Either can give etching, which may or may not be real. Where DFT's layers of a compound film's own elements, or of Al or Zn, gather into islands, atoms also pass straight between those and the solids, which can speed etching as well as growth, though a step's values are a lone adatom's. Other atoms first have to leave theirs.", "simulation": "Our own mean-field rate equations, with 15 sites a nm² and nothing fitted to measurements, ran from the clean face for up to 100 cycles. Residues can go on building up for thousands, so even a growth that isn't marked as still changing may later fall, or stop. By-products never return, one with a metal, Si or B but no C or H leaves no faster than its vapour pressure in that functional allows (where it isn't also a reactant, and the calculated solids and 100 Pa of O2 can make it up; RPBE's is often many powers of ten above the others', and can give false etching), and the face keeps its structure. In a cycle, residues stay on top and block the face, and a solid that their chemical potentials favour is only noted. The precursor was also run by itself, on the steps that all its cycles on this face share, and once more with its metal's carbides, nitrides, oxides and phosphides free to grow and one atomic layer of the film within reach. Any carbon of its own can also become graphite, with no barrier, in a third such run, and in no other. In those three its own O, and its N except on a nitride, are crowded as its other fragments are. No other solid has a surface of its own, so the model can miss the growth of an oxide that ends a real window. The cycles ended sooner only where they repeated exactly, or were very slow to integrate. Any others are marked as still changing if their deposit varied by over 5% plus 0.005 atoms a nm² in the last 30, unless they swing. A swing's mean can depend on the time steps. Bare foreign adatoms that are under 1e-20 a site name no solid, unless the face also holds islands of them, or bare carbon chains.", "crowding": "A fragment's binding weakens as in DFT's layers of it, or of one with the same two or more atoms other than H, and steeply beyond the densest, which a small cell can make too sharp for a large ligand. Any other, and NH3, is raised by the layer's spreading pressure times its van der Waals footprint, and if it's volatile by at most its binding. Any attraction in DFT's layers is left out, unless single atoms gather into islands. A gas with a calculated vapour pressure counts as volatile above 1e-4 Pa, a sharp switch that can itself start or stop the growth. Only this cycle's own layers lend their curves, so another cycle on this face may crowd the same fragment differently. A molecule that may lie on top of the layer takes almost no room, so one that evaporates slowly can pile up past a layer. A metal complex's saddle is raised as its reactants are, and any other by the mean of its two sides. There are no hydrogen bonds between unlike species, so NH3 and H2O are hindered too much. In 5678 of our rev-vdW-DF2 calculations of a fragment or a saddle in a layer of another, made after this rule was chosen, the mean rise was 0.52 eV, and 0.80 eV by this rule, whose mean error was 0.50 eV (77% of the rises' mean size). 40% of those layers were of O, CO, Cl or F, and 75% on pure metals. A full layer can jam, since a step's products need their whole size in it, which can give a false lack of growth. Growth can be very sensitive to those sizes: making one residue 7% smaller cut one cycle's a hundredfold, and giving fragments that differ only in H their own sizes, in place of one, moved some onsets by over 200 K, in several functionals alike. The model also assumes that H crowds only H, that bare metal atoms crowd only each other, that a co-reactant's own O, N, halogen, Si, B, Al or Zn species crowd only each other (but for O beside a halide or oxide precursor), and that all the rest crowd each other. In DFT's layers those groups do crowd each other. The assumption stands in for a real layer's defects and for reactions on top of it, so the groups' amounts can add up to more than a real face holds. One further run has a single group."}, "checks_against_measurements": ["This model missed our pass mark against published processes (70% of each outcome right, and temperatures within 50 K, better than guessing their median and 75% in order). So did an earlier version, whose cases guided its changes. It ran at its own doses, on flat faces, and is fitted to no case, but wasn't built blind to any. Growth counted, self-limited or not, at any temperature that the paper tried, unless one foreign solid stayed favoured. The figures are rev-vdW-DF2's. Its new cases are too few for a pass. Of 6 processes that grew the metal, it grew it in 3, but all of those are just old cases with one more dose. In 6 that grew an oxide or a nitride, it grew no metal, but nothing else either. For 7 precursors, its temperatures of decomposition were a mean 219 K from the published ones (42% of the absolute temperature; +162 K with its sign), or 120 K (23%; +40 K) if their carbon can become graphite, against 85 K for guessing their median. Many of the published ones are only upper bounds, and one is disputed. On the old cases, which are no test of the changes, it grew the metal in 19 of the 24 that did (RPBE in 4, and rev-vdW-DF2 in 2 if every adsorbate crowds every other), and wrongly in 3 of the 11 that didn't. It was off by 78 K (16%; +58 K) in 18 lowest reported temperatures of growth, against 47 K for guessing, and by 267 K (50%; +255 K) in 8 of decomposition, or 126 K (24%; +37 K) with graphite, against 86 K. Temperatures outside 50 to 650 °C count as those ends, and without graphite 9 of the 15 precursors didn't decompose below 650 °C. Most of the processes that grew the metal burn the ligands of Ru, Rh or Ir, and none confirms the model's growth from a chloride, or of a silicide or an aluminide.", "The model also missed our pass mark on published processes for Co, Cu, Ni, Pt, W and four nitrides, with no silicide or aluminide among them. They were listed beforehand, but the model was then changed after runs on closely related cycles, and a few weren't calculated. In rev-vdW-DF2 it grew the metal in 13 of 15 that did (7 if every adsorbate crowds every other, and 4 in RPBE), though two of those were only a Cu precursor's own decomposition. The count stayed at 13 until more of nitrogen's steps were added, which made it 14, but that came after these results had been seen, so the gain is no test. It grew the metal in just 2 of 12 more that had been set aside as poorer tests. It grew a conducting nitride in 2 of 10 that did, and only from 450 °C. Of 28 that gave an oxide, another nitride or nothing, it wrongly grew the conductor in 11 (4 with that crowding), and nothing in 14. With O₂ or O₃ as the only co-reactant, all 12 processes of Co, Cu, Ni and W really gave oxides, but it gave the metal in 7. It was off by a mean 122 K (23% of the absolute temperature; +89 K with its sign) in 11 lowest reported temperatures of growth, most of all on the nitrides, against 79 K for guessing their median. In 11 temperatures of decomposition, many only bounds and none on Cu or Ni, it was off by 264 K (51%; +264 K), or 135 K (26%; +84 K) with graphite, against 66 K. Those figures count as 650 °C the 2 that didn't grow below that, and the 7 that didn't decompose (1 with graphite).", "Against the tabulated enthalpies of 26 whole reactions of 12 precursors (halides, carbonyls and RuO₄), for each molecule of precursor, the mean absolute error was 1.57 eV (47% of the mean size) in rev-vdW-DF2, 1.59 (47%) in r²SCAN+rVV10, 1.94 (57%) in optB88-vdW and 1.76 (52%) in RPBE. Every one was too far uphill in every method, so the methods' spread doesn't show this error. VASP repeated three of them in all but RPBE, and was a further 0.05 to 0.36 eV uphill (2% to 13% of the error). In rev-vdW-DF2, 93 differences between them of over 0.3 eV (5.1 on average) were 15% off, and 95% had the right sign. So rev-vdW-DF2 missed our pass mark (0.5 eV and 15%). For 3 that burn two precursors' ligands, the mean absolute error was 5.53 eV (8.9% of the mean size) in rev-vdW-DF2, 4.46 (7.1%) in r²SCAN+rVV10, 5.67 (9.1%) in optB88-vdW and 4.88 (7.8%) in RPBE. So rev-vdW-DF2 missed our pass mark (the same).", "Against 15 barriers of small molecules on Ru, Rh, Ir and NiAl, derived from measurements (three are those of functionals that match molecular beams, one of them RPBE), the mean absolute error was 0.41 eV (46% of the mean size) in rev-vdW-DF2, 0.50 (55%) in r²SCAN+rVV10, 0.35 (39%) in optB88-vdW and 0.16 (18%) in RPBE. On average rev-vdW-DF2 put the 7 from the gas 0.56 eV (77%) too low, the 5 splittings on the surface 0.29 eV (31%) too low and the 3 recombinations 0.28 eV (22%) too high. In rev-vdW-DF2, 29 differences between them of over 0.2 eV (0.87 on average) were 58% off, and 86% had the right sign. So rev-vdW-DF2 missed our pass mark (0.2 eV and 25%, with differences under 50% off and 85% right in sign). RPBE met it. Trends between faces are barely tested. No measured case had a halogen, a precursor or a large ligand, or was on Mo or a silicide.", "Against 9 binding energies of H, O and small molecules on Ru, Rh and Ir, derived from measurements, the mean absolute error was 0.33 eV (29% of the mean size) in rev-vdW-DF2, 0.49 (43%) in r²SCAN+rVV10, 0.33 (29%) in optB88-vdW and 0.29 (25%) in RPBE. In rev-vdW-DF2, all of them were too strong. RPBE's error is mostly that of NH₃ and two alkanes, which it binds too weakly or not at all. In rev-vdW-DF2, 7 differences between them of over 0.2 eV (0.61 on average) were 25% off, and 100% had the right sign. So rev-vdW-DF2 missed our pass mark (0.2 eV and 25%, with differences under 50% off and 85% right in sign). Trends between faces are barely tested. No measured case had a halogen, a precursor or a large ligand, or was on Mo or a compound."], "this_network": {"fragments": 18, "steps": {"with a saddle": 14, "with no saddle on their lowest proposed path": 5, "with an estimated top": 1, "dropped, since a fragment of theirs falls apart by itself": 1}, "layers": 2}, "how_steps_are_given": "Each functional's list is the reaction energy and the barrier (electronic, in eV), and log10 of the rate constant per second at 200, 300 and 400 °C. All are for the bare face, and count from reactants that lie apart, so crowding changes them. A rate is the constant times each reactant's coverage, and a landing's is for one site at its dose's pressure. The bonds and the prefactor are rev-vdW-DF2's, and the prefactor goes with the electronic barrier at 300 °C. The lists of fastest steps rank only scissions, chosen transfers and desorption, and not additions or most other reverse steps, which may be faster.", "cycle": {"simulation": "rev-vdW-DF2's at 400 °C", "outcome": "no growth of Mo", "route": "A closed route for one unit of film, which doesn't run at any useful rate. It's pieced together from the commonest steps in any of that simulation's cycles, with a preference for taking up a co-reactant and for ordinary by-products. On balance this route takes up no O2.", "net": {"reaction": "MoCl4(g) → Mo(s) + 2 Cl2(g)", "electronic energy, and free energy at 200, 300 and 400 °C with each gas at 1 bar, in eV": {"rev-vdW-DF2": [3.91, 3.43, 3.34, 3.25], "r²SCAN+rVV10": [4.68, 4.2, 4.11, 4.02], "optB88-vdW": [4.15, 3.67, 3.58, 3.48], "RPBE": [4.31, 3.83, 3.74, 3.65]}, "agreement": "The functionals agree on the sign at 300 °C, where they differ by up to 0.77 eV, or 21% of its mean size.", "by_other_methods": {"about": "Enthalpy at 298 K, partly from measurement. The gases and the solid's free atoms are in each method, in Gaussians, with rev-vdW-DF2's vibrations. The atoms condense by their elements' measured enthalpies of sublimation (CRC Handbook, 2000), and a compound forms from its elements in rev-vdW-DF2. It has no spin–orbit coupling, whose lowering of a heavy atom would put deposition further downhill. No rate or simulation uses it. Against the tabulated enthalpies of 12 reductions of gaseous halides and oxides by H₂, the mean absolute error was 0.46 eV (20% of the mean size) in ωB97M-V, 0.55 (23%) in ωB97M(2) and 0.35 (15%) in CCSD(T). So ωB97M-V missed our pass mark (0.5 eV and 15%). On the 26 reactions by which the slabs' methods were checked, the mean absolute error was 0.72 eV (21% of the mean size) in ωB97M-V, 0.85 (25%) in ωB97M(2) and 0.32 (9.4%) in CCSD(T). On the 3 that burn ligands, the mean absolute error was 1.68 eV (2.7% of the mean size) in ωB97M-V, 1.68 (2.7%) in ωB97M(2) and 0.32 (2.1%) in CCSD(T) (on the 1 that gave a value). No scored case had Rh or Ir.", "enthalpy_at_25_°C_eV": {"CCSD(T)": 3.3, "ωB97M-V": 3.29, "ωB97M(2)": 3.64}}}, "doses": [{"dose": "MoCl4", "sum": "MoCl4(g) → Mo(s) + 4 Cl*", "steps": [{"step": "MoCl4(g) → MoCl4*", "rev-vdW-DF2": [-5.97, 0.0, 3.7, 3.7, 3.6], "r²SCAN+rVV10": [-6.21, 0.0, 3.7, 3.7, 3.6], "optB88-vdW": [-5.9, 0.0, 3.7, 3.7, 3.6], "RPBE": [-3.86, 0.0, 3.7, 3.7, 3.6]}, {"step": "MoCl4* → MoCl* + 3 Cl*", "note": "In DFT further bonds parted beyond its top. No minimum was found for MoCl3*, whose pieces stand for it.", "rev-vdW-DF2": [-2.66, 0.06, 11.8, 11.9, 12.0], "r²SCAN+rVV10": [-2.84, 0.05, 11.9, 12.0, 12.0], "optB88-vdW": [-2.6, 0.07, 11.7, 11.8, 11.9], "RPBE": [-3.11, 0.13, 11.1, 11.3, 11.5], "bonds_at_the_saddle": "Mo–Cl 2.65 Å", "log10_prefactor": 12.5}, {"step": "MoCl* → Mo* + Cl*", "rev-vdW-DF2": [-0.07, 0.25, 10.2, 10.7, 11.0], "r²SCAN+rVV10": [-0.05, 0.3, 9.7, 10.2, 10.6], "optB88-vdW": [-0.1, 0.22, 10.5, 10.9, 11.2], "RPBE": [-0.13, 0.24, 10.3, 10.8, 11.1], "bonds_at_the_saddle": "Mo–Cl 2.88 Å", "log10_prefactor": 12.9}, {"step": "Mo* → Mo(s)", "reaction_energy_eV": {"rev-vdW-DF2": -0.52, "r²SCAN+rVV10": -0.58, "optB88-vdW": -0.5, "RPBE": -0.5}}]}, {"dose": "O2", "sum": "4 Cl* → 2 Cl2(g)", "steps": [{"step": "2 Cl* → Cl2(g)", "times": "2", "note": "No minimum was found for Cl2*, whose pieces stand for it.", "rev-vdW-DF2": [6.57, 6.57, -53.7, -41.7, -33.2], "r²SCAN+rVV10": [7.18, 7.18, -60.2, -47.0, -37.8], "optB88-vdW": [6.62, 6.62, -54.3, -42.1, -33.6], "RPBE": [5.96, 5.96, -47.2, -36.3, -28.6], "log10_prefactor": 16.1}]}]}, "competing_reactions": {"fastest_steps_of_each_reactant_and_ligand": {"MoCl4*": [{"step": "MoCl4* → MoCl2* + 2 Cl*, with no saddle by assumption", "note": "Many starts of MoCl4* fell apart as they relaxed on the learned potential PET-MAD, so the simulation lets it split and rejoin with no saddle, beside any path that has one. DFT didn't test that.", "reaction_energy_eV": {"rev-vdW-DF2": -2.31, "r²SCAN+rVV10": -2.4, "optB88-vdW": -2.25, "RPBE": -2.63}}, {"step": "MoCl4* → MoCl* + 3 Cl*", "values": "as above"}, {"step": "MoCl4* → MoCl4(g)", "rev-vdW-DF2": [5.97, 5.97, -44.8, -33.9, -26.3], "r²SCAN+rVV10": [6.21, 6.21, -47.5, -36.1, -28.2], "optB88-vdW": [5.9, 5.9, -44.1, -33.3, -25.8], "RPBE": [3.86, 3.86, -22.4, -15.4, -10.5], "log10_prefactor": 18.5}], "O2*": [{"step": "O2* → 2 O*", "note": "Its lowest proposed path had no saddle. Any further barrier is the height of a pose on that path over the lowest one.", "rev-vdW-DF2": [-4.68, 0.0, 13.0, 13.1, 13.1], "r²SCAN+rVV10": [-4.94, 0.0, 13.0, 13.1, 13.1], "optB88-vdW": [-4.68, 0.0, 13.0, 13.1, 13.1], "RPBE": [-4.44, 0.0, 13.0, 13.1, 13.1], "log10_prefactor": 13.1}, {"step": "O2* → O2(g)", "rev-vdW-DF2": [3.82, 3.82, -23.7, -16.7, -11.8], "r²SCAN+rVV10": [3.92, 3.92, -24.7, -17.6, -12.6], "optB88-vdW": [3.86, 3.86, -24.1, -17.1, -12.1], "RPBE": [3.13, 3.13, -16.4, -10.7, -6.7], "log10_prefactor": 16.9}]}, "the_precursor_alone": {"about": "One dose and purge of the precursor on the clean face at 400 °C, in rev-vdW-DF2's simulation.", "gases_given_off_less_taken_up_per_nm2": {"MoCl4(g)": -2.7, "MoCl3(g)": 0.024}, "left_on_each_nm2": {"Cl*": 11}, "one_of_its_routes": "MoCl4(g) → Mo(s) + 4 Cl*", "steps": [{"step": "MoCl4(g) → MoCl4*", "values": "as above"}, {"step": "MoCl4* → MoCl2* + 2 Cl*, with no saddle by assumption", "values": "as above"}, {"step": "MoCl2* → MoCl* + Cl*", "rev-vdW-DF2": [-0.35, 0.17, 11.2, 11.5, 11.7], "r²SCAN+rVV10": [-0.43, 0.12, 11.7, 11.9, 12.1], "optB88-vdW": [-0.35, 0.17, 11.2, 11.5, 11.7], "RPBE": [-0.48, 0.14, 11.5, 11.7, 11.9], "bonds_at_the_saddle": "Mo–Cl 2.72 Å", "log10_prefactor": 13.0}, {"step": "MoCl* → Mo* + Cl*", "values": "as above"}, {"step": "Mo* → Mo(s)", "values": "as above"}]}, "by_thermodynamics": {"about": "Each reactant's most favourable overall reaction by itself or with the film, whatever its rate, among the calculated solids and this network's gases, by rev-vdW-DF2's free energy at 300 °C.", "MoCl4": {"reaction": "Mo(s) + MoCl4(g) → 2 MoCl2(s)", "electronic energy, and free energy at 200, 300 and 400 °C with each gas at 1 bar, in eV": {"rev-vdW-DF2": [-2.56, -1.34, -1.11, -0.87], "r²SCAN+rVV10": [-2.52, -1.3, -1.07, -0.83], "optB88-vdW": [-2.7, -1.48, -1.25, -1.01], "RPBE": [-1.09, 0.12, 0.36, 0.59]}, "agreement": "The functionals disagree on the sign at 300 °C, where they differ by up to 1.61 eV, or 170% of its mean size."}, "O2": {"reaction": "Mo(s) + O2(g) → MoO2(s)", "electronic energy, and free energy at 200, 300 and 400 °C with each gas at 1 bar, in eV": {"rev-vdW-DF2": [-6.27, -5.32, -5.13, -4.94], "r²SCAN+rVV10": [-6.48, -5.53, -5.34, -5.15], "optB88-vdW": [-6.56, -5.61, -5.42, -5.23], "RPBE": [-5.19, -4.23, -4.04, -3.86]}, "agreement": "The functionals agree on the sign at 300 °C, where they differ by up to 1.38 eV, or 28% of its mean size."}}, "decomposition_in_the_gas": {"method": "Single points in Gaussian bases in our DFT code, on PBE0-D3(BJ) structures, for the single steps that a search with the learned potential OrbMol-v2 found likeliest. Saddles have transition-state theory's rates, and bonds that break without one a ceiling, from rejoining at every collision. The rates are for 10 Pa of the vapour in 100 Pa of N2, and are forward ones alone, so less is lost where the products rejoin. Surfaces, chains and routes of several steps aren't counted, and can be far faster. Against 5 measured rates of silanes' and aluminium alkyls' eliminations at high pressure, the rates were off by a mean factor of 18.1 in ωB97M-V, 19.8 in PBE0-D3(BJ) and 86.0 in r²SCAN-D4. As free-energy barriers, in ωB97M-V, 8 differences between them of over 0.2 eV (0.68 on average) were 29% off, and 100% had the right sign. So ωB97M-V missed our pass mark (tenfold, with differences under 50% off and 85% right in sign). No transition metal's rate was checked, nor the slowing at low pressure. These rates aren't in the simulation.", "MoCl4": {"fastest_at_400_°C": "MoCl4 → MoCl3 + Cl", "log10 of a ceiling on the calculated channels' forward rate per second at 200, 300 and 400 °C": {"ωB97M-V": [-19.1, -13.3, -9.4], "PBE0-D3(BJ)": [-20.2, -14.2, -10.2], "r²SCAN-D4": [-22.6, -16.1, -11.7], "ωB97M(2)": [-20.0, -14.1, -10.0], "CCSD(T)": [-18.8, -13.1, -9.2]}}, "O2": {"fastest_at_400_°C": "O2 → 2 O", "log10 of a ceiling on the calculated channels' forward rate per second at 200, 300 and 400 °C": {"ωB97M-V": [-48.3, -38.7, -32.0], "PBE0-D3(BJ)": [-49.1, -39.4, -32.5], "r²SCAN-D4": [-51.4, -41.2, -34.1], "ωB97M(2)": [-47.9, -38.4, -31.7], "CCSD(T)": [-45.8, -36.6, -30.2]}}}}, "simulated_growth": {"about": "Simulated every 25 °C. Growth is the metal's atoms a nm² in the last cycle, and counts from 0.15. It's unlimited, as in chemical vapour deposition, if it's over 30 or if a dose of the precursor by itself still deposits over a quarter as much after 200 to 1,900 s of it, on the shared steps, which lack any traps or routes that this cycle's add. That deposit may then still be changing, by tenfold or more. What one reactant deposits otherwise is named at about that share, and etching is a net loss of the metal. Such rates assume an endless supply of gas. Self-limited growth needn't be saturated, since the cycle may clear the residues that stop a reactant by itself. A window is where growth is self-limited, the metal's share of the deposit is within 9 at.% of the film's, the precursor doesn't go on depositing with its residues, and no foreign solid is named. One is named only if it's favoured at the end of every dose (in unlimited growth, of the precursor's), among the elements and the incomplete set of compounds, nearly all binary, that were calculated. The face also has to hold over one atom a nm² of each of its foreign elements, even if only in whole ligands, so a solid may be favoured within a window too. Of several, the one that gains most for each of its atoms is named, though another may be more stable. All four functionals put every checked deposition from a halide, a carbonyl or RuO4 too far uphill, by about half of its enthalpy's mean size, so a lack of growth, or etching, may be false even where they agree.", "doubt": "In the model all sites are alike, and each fragment and top has the best place that was found, so on this face every site can act as the step's edge, and the terraces have no paths of their own. Near or below the simulated amounts of O*, DFT's layers rebuild the face or react, so their saturation is unsure, and a real face may go on reacting.", "rev-vdW-DF2": {"outcomes": {"50 to 250 °C": "no growth of Mo, with solid MoO2 favoured", "275 to 450 °C": "no growth of Mo", "475 to 650 °C": "etching"}, "°C": [100, 150, 200, 250, 300, 350, 400], "Mo in a cycle": [0, 0, 0, 0, 0, 0, -0.028], "Mo from the precursor alone": [0, 0, 0, 0, 0, 0, -0.0061], "at_400_°C_where_the_cycles_give_no_growth": {"left_on_each_nm2": {"O*": 22}}}, "r²SCAN+rVV10": {"outcomes": {"50 to 650 °C": "no growth of Mo, with solid MoO2 favoured"}, "°C": [100, 150, 200, 250, 300, 350, 400], "Mo in a cycle": [0, 0, 0, 0, 0, 0, 0], "Mo from the precursor alone": [0, 0, 0, 0, 0, 0, 0], "at_400_°C_where_the_cycles_give_no_growth": {"left_on_each_nm2": {"O*": 22}}}, "optB88-vdW": {"outcomes": {"50 to 250 °C": "no growth of Mo, with solid MoO2 favoured", "275 to 400 °C": "no growth of Mo", "425 to 650 °C": "etching"}, "°C": [100, 150, 200, 250, 300, 350, 400], "Mo in a cycle": [0, 0, 0, 0, 0, 0, -0.12], "Mo from the precursor alone": [0, 0, 0, 0, 0, 0, -0.013], "at_400_°C_where_the_cycles_give_no_growth": {"left_on_each_nm2": {"O*": 22}}}, "RPBE": {"outcomes": {"50 to 625 °C": "no growth of Mo, with solid Mo4O11 favoured", "650 °C": "etching"}, "°C": [100, 150, 200, 250, 300, 350, 400], "Mo in a cycle": [0, 0, 0, 0, 0, 0, 0], "Mo from the precursor alone": [0, 0, 0, -0.013, -0.1, -0.55, -2.3], "at_400_°C_where_the_cycles_give_no_growth": {"left_on_each_nm2": {"O*": 22}}}, "rev-vdW-DF2, if every adsorbate crowds every other": {"50 to 250 °C": "no growth of Mo, with solid MoO2 favoured", "275 to 450 °C": "no growth of Mo", "475 to 650 °C": "etching"}, "rev-vdW-DF2, if a metal atom can join or leave the film with one halogen, as at a kink": {"50 to 250 °C": "no growth of Mo, with solid MoO2 favoured", "275 to 450 °C": "no growth of Mo", "475 to 650 °C": "etching"}}, "one_simulated_cycle": {"about": "Cycle 3 of rev-vdW-DF2's simulation at 400 °C, on each nm². Only the largest amounts are given.", "doses": [{"dose": "MoCl4", "gases_given_off_less_taken_up": {"MoCl4(g)": -22, "MoOCl3(g)": 11, "MoOCl4(g)": 11, "Cl2(g)": 0.27}, "left_after_its_purge": {"Cl*": 11}}, {"dose": "O2", "gases_given_off_less_taken_up": {"O2(g)": -11, "Cl2(g)": 5.3}, "left_after_its_purge": {"O*": 22}}]}, "simulated_window_up_to_400_°C": {"rev-vdW-DF2": "none", "r²SCAN+rVV10": "none", "optB88-vdW": "none", "RPBE": "none", "agreement": "No functional has one.", "rev-vdW-DF2, if every adsorbate crowds every other": "none", "rev-vdW-DF2, if a metal atom can join or leave the film with one halogen, as at a kink": "none"}}